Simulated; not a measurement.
{"formula": "CuHg2BS4", "space_group": "I-4", "property": "second-order optical susceptibility", "method": {"name": "r²SCAN perturbation theory to third order, for the electrons at low frequency with the ions held", "program": "The DFT code, with our own scripts for the figures over directions", "known_error": "The error of these figures isn't known, since our tests against measurement counted no such run."}, "notes": ["The response has local fields but no excitons, and keeps r²SCAN's own gap, which is about 0.4 eV on its k-mesh, though a mesh can miss the band edges.", "Copper's filled 3d levels lie too high in r²SCAN, which often makes the gap far too narrow, so the electrons' response may be several times too large.", "The values leave out spin–orbit coupling.", "The remaining notes are on the crystal's structure and ground state.", "r²SCAN puts Cu's and Ag's filled d levels too high, so such a compound's gap is typically 0.6 to 1.1 eV too narrow, and can close."], "caution": "Some of these results are doubtful; see the notes after them.", "structure": {"cell": {"a": 5.493, "c": 10.195}, "sites": [["Cu", "2a", 0, 0, 0], ["Hg", "2b", 0, 0, 0.5], ["Hg", "2c", 0, 0.5, 0.25], ["B", "2d", 0, 0.5, 0.75], ["S", "8g", 0.1786, 0.2794, 0.8638]], "relaxed_in": "r²SCAN", "starting_structure": "a calculated one from the Alexandria database"}, "values": {"powder_d_pm_per_V": null, "largest_d_with_pump_and_harmonic_polarised_alike_pm_per_V": null}, "ground_state": {"method": "r²SCAN", "program": "dft", "energy_above_hull_meV_per_atom": 34, "magnetic_order": "none"}, "notes_on_the_results": {"notes": ["This run failed a check, so its figures are only in these notes, as calculated, and aren't given as values. In r²SCAN the least direct gap is only 0.44 eV, under our limit of 0.7 eV, below which a response of third order depends strongly on the gap, and may not be converged.", "d = χ⁽²⁾/2 in pm/V, with x, y and z along a, b and c: d₃₁ = −65.3, d₁₄ = −12.4, and symmetry gives the rest.", "Kurtz and Perry's root mean square over orientations, as for a powder, is 56.2 pm/V. With the pump and its harmonic polarised alike, d reaches 76.7 pm/V, at θ = 55° from z and φ = 5° from x.", "The electrons' refractive index at low frequency is 3.271 for light polarised across c and 2.962 along it. Miller's ratio, the powder's d over the cube of the mean susceptibility of 9.06, is 0.076 pm/V. The run bounds its own numerical error at 0.09 pm/V in an entry of d."]}, "run_times": {"this_property": ["r²SCAN DFPT Raman tensors and χ⁽²⁾ with their ground state (8 atoms, 5×5×5 k-mesh, 8×8×8 k-mesh for the density and further k-points of its own for the field's response): 7.5 min on 16 vCPUs (AMD EPYC)."]}}